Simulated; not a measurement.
{"formula": "SbOF3", "space_group": "P2_12_12_1", "property": "relaxed structure and formation energy", "method": {"name": "r²SCAN", "program": "dft", "known_error": "On oxides and halides in our tests, it missed measured formation enthalpies by 0.07 eV per atom and volumes by 1% on average. Its competing phases and elements may have used any of our builds. Put on one zero, their energies agreed within 0.13 meV per atom in nine of ten, but about one magnetic run in fifty ended in another state."}, "notes": ["A learned potential took the relaxation's first steps, and DFT finished it. No distortion of lower symmetry was looked for, except any that an order of spins or orbitals brings, so the crystal may be unstable against one.", "The values with spin–orbit coupling rest on a further run, with no atom moved. All the others leave it out.", "The hull is built from a list of measured and predicted phases of these elements, in the same method. Most of those were relaxed by a learned potential and then loosely by DFT, which in a few left the potential's cell as it was.", "A label such as F1 counts that element's sites, in the structure's order.", "The formation energy is relative to rhombohedral Sb, O₂ molecules and F₂ molecules.", "The gap of a halide in r²SCAN is typically 25 to 35% too narrow, by our tests."], "caution": "Some of these results are doubtful; see the notes after them.", "structure": {"cell": {"a": 5.196, "b": 5.505, "c": 9.223}, "sites": [["Sb", "4a", 0.148, 0.1438, 0.1136], ["O", "4a", 0.1846, 0.658, 0.4714], ["F", "4a", 0.0412, 0.4528, 0.226], ["F", "4a", 0.0892, 0.8563, 0.7505], ["F", "4a", 0.2582, 0.1584, 0.5409]], "relaxed_in": "r²SCAN", "before_relaxation": {"source": "a guess, made by putting other elements into another crystal's structure, and relaxing or resizing it with learned potentials", "space_group": "P2_12_12_1", "cell": {"a": 5.132, "b": 5.574, "c": 9.18}, "sites": [["Sb", "4a", 0.1548, 0.1467, 0.1145], ["O", "4a", 0.1826, 0.6472, 0.4731], ["F", "4a", 0.0293, 0.4492, 0.2255], ["F", "4a", 0.0804, 0.8413, 0.7539], ["F", "4a", 0.2357, 0.1471, 0.5389]]}}, "values": {"formation_energy_eV_per_atom": -2.126, "energy_above_hull_meV_per_atom": 4, "cohesive_energy_eV_per_atom": 3.73, "band_gap_eV": 3.0, "gap_is_direct": false, "least_direct_gap_eV": 3.02, "density_g_per_cm3": 4.9, "volume_Å3_per_atom": 13.19, "magnetic_order": "none", "formation_energy_with_spin_orbit_eV_per_atom": -2.118, "band_gap_with_spin_orbit_eV": 3.0, "least_direct_gap_with_spin_orbit_eV": 3.03, "dimensions_of_bonding": 3, "is_polar": false, "nearest_neighbours_Å": {"Sb–F": 1.86, "Sb–O": 1.9}, "neighbours": {"Sb": "4 F (2 at 1.86, 1 at 2.06 and 1 at 2.07 Å) and 2 O at 1.90 and 1.91 Å", "O": "2 Sb at 1.90 and 1.91 Å (136° apart)", "F1": "2 Sb at 2.06 and 2.07 Å (155° apart)", "F2": "1 Sb at 1.86 Å", "F3": "1 Sb at 1.86 Å"}, "shortest_distances_of_other_pairs_Å": {"Sb–Sb": 3.54}, "lowest_mixture_of_other_formulas": [{"formula": "SbF5", "space_group": "I4/m", "share_of_atoms": 0.6, "formation_energy_eV_per_atom": -2.399, "structure_is_by_analogy": true}, {"formula": "SbO2F", "space_group": "P2_1/c", "share_of_atoms": 0.4, "formation_energy_eV_per_atom": -1.728, "structure_is_from": "our own calculations"}], "energy_above_that_mixture_meV_per_atom": 4}, "notes_on_the_results": {"notes": ["Through its 2 O and 4 F, Sb shares corners with 4 Sb (Sb–O/F–Sb 136 to 155°).", "Only estimates put some other structures of this formula higher, so one may still be lower. They rest on stored DFT results in the DFT code's r²SCAN+D4, shifted by a fit to the scale of the DFT code's r²SCAN. Only the shift depends on structures that a learned potential relaxed.", "No moments survive from a start with parallel spins.", "The band gap is indirect, from a point near k = (0, 0.27, 0) to Γ. The least direct gap lies at Γ. Here k is in the reciprocal axes of the conventional cell."]}, "run_times": {"relaxation_and_ground_state": ["The learned potential PET-MAD, first guess at the structure, which DFT may not use (20 atoms): 18 s on 4 vCPUs (AMD EPYC).", "r²SCAN single point, 3 runs (20 atoms): from 11 s (24 k-points) to 26 s (150 k-points) on 4 vCPUs (AMD EPYC), summing to 60 s.", "r²SCAN relaxation (20 atoms, 36 k-points, 9 steps): 27 s on 4 vCPUs (AMD EPYC).", "r²SCAN single point with band energies (20 atoms, 36 k-points, bands at 71 k-points): 15 s on 16 vCPUs (AMD EPYC).", "r²SCAN single point with band energies (20 atoms, 36 k-points, bands at 11 k-points): 16 s on 4 vCPUs (AMD EPYC).", "r²SCAN+SOC single point with band energies (20 atoms, 24 k-points, bands at 13 k-points): 16 s on 16 vCPUs (AMD EPYC).", "Together these used 16 vCPU-minutes."]}}